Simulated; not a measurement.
{"formula": "GdRh2Si2", "space_group": "I4/mmm", "property": "sound speeds, the Debye temperature, and rough estimates of the thermal conductivity", "method": {"name": "Christoffel's equation for sound, starting from the crystal as relaxed in rVV10", "program": "VASP 6.6.1", "run_in": "rVV10", "by_quantity": ["Debye temperature, longitudinal speed of sound, transverse speed of sound: rVV10, from the elastic constants"], "in_general": "The elastic constants, from strained cells in the ground state's own method, give the speeds and the Debye temperature. Cahill's model gives the conductivity of a glass, and Slack's formula a rough one for the crystal, with no scattering calculated and the anharmonicity guessed from Poisson's ratio. In our test on 51 measured crystals, with r²SCAN's elastic constants, Slack's was typically off by a factor of 2.6, either way. The ground state's own program gives the stresses. Our own scripts fit the elastic constants to them, and apply the published formulas."}, "structure": {"cell": {"a": 4.1, "c": 10.083}, "sites": [["Gd", "2a", 0, 0, 0], ["Rh", "4d", 0, 0.5, 0.25], ["Si", "4e", 0, 0, 0.3782]], "relaxed_in": "rVV10", "starting_structure": "a calculated one from the Materials Project"}, "values": {"longitudinal_sound_speed_of_a_polycrystal_in_km/s": 5.63, "shear_sound_speed_of_a_polycrystal_in_km/s": 3.23, "Debye_mean_of_the_sound_speeds_in_km/s": 3.58, "highest_sound_speed_in_any_direction_in_km/s": 5.96, "lowest_sound_speed_in_any_direction_in_km/s": 2.84, "acoustic_impedance_of_a_polycrystal_in_MRayl": 46.2, "Debye_temperature_from_the_elastic_constants_in_K": 414, "least_lattice_thermal_conductivity_at_300_K_by_Cahill's_model_in_W/(m_K)": 0.91, "lattice_thermal_conductivity_at_300_K_by_Slack's_formula_in_W/(m_K)": null}, "notes_on_the_results": {"notes": ["Sound, from the elastic constants by VASP's rVV10: in a polycrystal 5.63 km/s lengthwise and 3.23 in shear, from a bulk modulus of 146 GPa, a shear modulus of 85.7 GPa and a density of 8.21 g/cm³. Its acoustic impedance is 46.2 MRayl.", "The three waves' speeds in km/s are 5.41, 3.77 and 3.27 along a; 5.43, 3.27 and 3.27 along c. Over all directions they range from 2.84 to 5.96.", "Debye temperature: 414 K, from a mean speed of 3.58 km/s, which is over the single crystal's directions and weights the slowest waves most.", "Cahill's model gives 0.91 W/(m K) at 300 K for the conductivity that its lattice would have as a glass, which is roughly the least that it could have.", "In rVV10 it is a metal, whose electrons carry and scatter heat, so Slack's estimate is left out."]}, "run_times": {"this_calculation": ["The learned potential PET-OMat, finite-difference Hessian to precondition DFT's relaxation, 5 runs (10 atoms): 10 to 12 s each on 4 vCPUs (AMD EPYC), summing to 53 s.", "VASP, rVV10 relaxation in a fixed cell for the elastic constants, 5 runs (10 atoms, 1,176 k-points, spin-polarised): from 17 min (2 steps) to 1.7 h (3 steps) on 16 vCPUs, summing to 4.6 h.", "Together these used 74 vCPU-hours."]}}